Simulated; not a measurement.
{"series": "the step X–H → bare X + H in a nearby bond, in a cell of charge +1 (X is the site's own atom), at the dangling bonds in a stack of SiO₂ on Si(001) (model 2)", "what_changes": "the site", "about": "These values are gathered from the members' own records, and the series may have further members that aren't given here. A pair of members is compared in the methods that have both. The methods disagree on it if two put it in opposite orders, each by more than any stated margin, and it's otherwise too close to tell if one is within that margin. Signs are counted likewise. A percentage is null where the mean size is within the margin. Agreement between methods doesn't show that they're right.", "quantities": [{"quantity": "the reverse barrier, in eV", "methods_and_checks": ["Plane-wave PAW DFT, with waves that fade out about a cutoff of 510 eV and end at 561, the one k-point (¼, ¼, ¼) and 0.01 eV of Gaussian smearing. A learned potential proposed each route, and r²SCAN and HSE06 each relaxed its ends and its elastic band, unless a member's note says otherwise. The other hybrids are single points on HSE06's path, and the other functionals on r²SCAN's. Each member has its own lowest route, so the partner atoms can differ, as well as what the series changes. A route has a start and an end. Each is this route's own local minimum, with the reactants or the products side by side, and their lowest form can lie well under it. Against 10 measured activation energies of H₂'s reaction with dangling bonds and of the H's loss, with zero-point terms, HSE06 was 0.35 eV off on average (16% of their size). That missed our marks, but beat predicting no change between like cases. The others' mean misses were: HISS 0.36 eV (17%), r²SCAN 0.39 eV (18%). At the Si and Ge of a channel, its barriers counted from H₂ in the gas were on average 0.33 eV too low (21%), and its energies to free an H atom 0.48 eV too high (18%). Some of the measured barriers count from H₂ dissolved in the oxide, which could move that first error by 0.1 eV (6%) either way. Those are all in Si, SiGe, SiC or SiO₂, and no other material's, passivant's or step's energy was checked. For SiO₂ on Si(001) (model 2), the HSE06 barrier for holes from Si into amorphous SiO₂, as a mean over its interfaces, is 0.73 eV (16%) under the median of 4 laboratories' measurements. For SiO₂ on Si(001) (model 2), the HSE06 barrier for electrons from the valence edge of Si into amorphous SiO₂, as a mean over its interfaces, is 0.51 eV (12%) under the median of 2 laboratories' measurements. "], "members": [{"member": "a dangling bond on Si, backed by three Si (a centre of the Pb family), at H132, 1.1 Å into the Si from interface 1, Si(001) under SiO₂", "HSE06": 0.72, "HISS": 0.85, "r²SCAN": 0.69}, {"member": "a dangling bond on Si, backed by two O and one Si, at H134, 0.9 Å into the amorphous SiO₂ from interface 1, Si(001) under SiO₂", "HSE06": 0.58, "HISS": 0.7, "r²SCAN": 0.54}], "agreement": {"margin": 0.05, "all methods": {"on_each_member's_sign": {"agree": 2, "disagree": 0}, "on_each_pair's_order": {"agree": 1, "disagree": 0}}, "HISS against HSE06": {"on_each_member's_sign": {"agree": 2, "disagree": 0}, "on_each_pair's_order": {"agree": 1, "disagree": 0}, "mean_difference": 0.125, "mean_absolute_difference_as_percent_of_the_mean_size": 19.2, "mean_absolute_difference_in_changes_between_members_as_percent_of_their_mean_size": 7.1}, "r²SCAN against HSE06": {"on_each_member's_sign": {"agree": 2, "disagree": 0}, "on_each_pair's_order": {"agree": 1, "disagree": 0}, "mean_difference": -0.035, "mean_absolute_difference_as_percent_of_the_mean_size": 5.4, "mean_absolute_difference_in_changes_between_members_as_percent_of_their_mean_size": 7.1}}}, {"quantity": "the top's height over the separated reactants, with the site neutral, any molecule in the gas and any carrier at the band edge of Si, in eV", "methods_and_checks": ["Plane-wave PAW DFT, with waves that fade out about a cutoff of 510 eV and end at 561, the one k-point (¼, ¼, ¼) and 0.01 eV of Gaussian smearing. A learned potential proposed each route, and r²SCAN and HSE06 each relaxed its ends and its elastic band, unless a member's note says otherwise. The other hybrids are single points on HSE06's path, and the other functionals on r²SCAN's. Each member has its own lowest route, so the partner atoms can differ, as well as what the series changes. A route has a start and an end. Each is this route's own local minimum, with the reactants or the products side by side, and their lowest form can lie well under it. Against 10 measured activation energies of H₂'s reaction with dangling bonds and of the H's loss, with zero-point terms, HSE06 was 0.35 eV off on average (16% of their size). That missed our marks, but beat predicting no change between like cases. The others' mean misses were: HISS 0.36 eV (17%), r²SCAN 0.39 eV (18%). At the Si and Ge of a channel, its barriers counted from H₂ in the gas were on average 0.33 eV too low (21%), and its energies to free an H atom 0.48 eV too high (18%). Some of the measured barriers count from H₂ dissolved in the oxide, which could move that first error by 0.1 eV (6%) either way. Those are all in Si, SiGe, SiC or SiO₂, and no other material's, passivant's or step's energy was checked. For SiO₂ on Si(001) (model 2), the HSE06 barrier for holes from Si into amorphous SiO₂, as a mean over its interfaces, is 0.73 eV (16%) under the median of 4 laboratories' measurements. For SiO₂ on Si(001) (model 2), the HSE06 barrier for electrons from the valence edge of Si into amorphous SiO₂, as a mean over its interfaces, is 0.51 eV (12%) under the median of 2 laboratories' measurements. "], "members": [{"member": "a dangling bond on Si, backed by three Si (a centre of the Pb family), at H132, 1.1 Å into the Si from interface 1, Si(001) under SiO₂", "HSE06": 2.34, "HISS": 2.36, "r²SCAN": 2.43}, {"member": "a dangling bond on Si, backed by two O and one Si, at H134, 0.9 Å into the amorphous SiO₂ from interface 1, Si(001) under SiO₂", "HSE06": 2.76, "HISS": 2.78, "r²SCAN": 2.89}], "agreement": {"margin": 0.05, "all methods": {"on_each_member's_sign": {"agree": 2, "disagree": 0}, "on_each_pair's_order": {"agree": 1, "disagree": 0}}, "HISS against HSE06": {"on_each_member's_sign": {"agree": 2, "disagree": 0}, "on_each_pair's_order": {"agree": 1, "disagree": 0}, "mean_difference": 0.02, "mean_absolute_difference_as_percent_of_the_mean_size": 0.8, "mean_absolute_difference_in_changes_between_members_as_percent_of_their_mean_size": 0.0}, "r²SCAN against HSE06": {"on_each_member's_sign": {"agree": 2, "disagree": 0}, "on_each_pair's_order": {"agree": 1, "disagree": 0}, "mean_difference": 0.11, "mean_absolute_difference_as_percent_of_the_mean_size": 4.3, "mean_absolute_difference_in_changes_between_members_as_percent_of_their_mean_size": 9.5}}}]}